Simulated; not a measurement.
{"formula": "Li2BaMg2Si2", "space_group": "R-3m", "property": "core-level shift in X-ray photoemission", "of": {"line": "Ba 3d", "reference": "barium, in space group 229"}, "method": {"name": "r²SCAN without spin–orbit coupling, with a core electron lifted to the Fermi level on one atom in a supercell of 28 atoms, and the valence electrons relaxed (ΔSCF). Our own script subtracts the reference crystal's result", "program": "VASP 6.6.1", "known_error": "In our tests on 43 lines of metals it missed the measured shifts by 0.3 eV on average, and Pd's and Pt's in intermetallics were about 0.6 too high."}, "notes": ["A positive shift is a higher binding energy than the reference's. The initial-state part is from the level's depth in the ground state, and the screening part is positive where the hole is screened less well than in the reference. Satellites, vibrations and surfaces are left out.", "The level's depth is from the crystal's own cell, and the screening part from two runs of the supercell with the same settings, with the hole and without. There the hole's atom is a species of its own, and the others may have softer PAW files.", "The reference was calculated at its measured structure."], "caution": "The crystal's structure or ground state is in some doubt; see the notes after the results.", "structure": {"cell": {"a": 4.567, "c": 26.178}, "sites": [["Li", "6c", 0, 0, 0.4303], ["Ba", "3a", 0, 0, 0], ["Mg", "6c", 0, 0, 0.1357], ["Si", "6c", 0, 0, 0.2413]], "relaxed_in": "r²SCAN", "starting_structure": "a measured one from the Crystallography Open Database"}, "values": {"binding_energy_from_the_fermi_level_eV": 780.13, "binding_energy_shift_eV": -0.37, "initial_state_part_eV": -0.88, "screening_part_eV": 0.51, "counted_from": "the Fermi level", "reference_counted_from": "the Fermi level"}, "ground_state": {"method": "r²SCAN", "program": "our DFT code", "energy_above_hull_meV_per_atom": 0, "magnetic_order": "none"}, "notes_on_the_results": {"notes": ["The remaining notes are on the crystal's structure and ground state.", "The ground state's bands, in r²SCAN, touch or overlap only slightly, and that functional can close a real gap."]}, "run_times": {"this_property": ["VASP, r²SCAN ground state with its core levels, 2 runs: 29 s (1 atom, 15×15×15 k-mesh) and 73 s (7 atoms, 578 k-points) on 16 vCPUs.", "VASP, r²SCAN ΔSCF core-level binding energy from a ground state and a core-hole run, 2 runs: 4.5 min (28 atoms, 50 k-points) and 5.8 min (27 atoms, 3×3×3 k-mesh) on 16 vCPUs.", "Together these used 3.2 vCPU-hours.", "Its runs, timed or not, include those on its reference."]}}